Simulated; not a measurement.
{"formula": "ScMgAl2", "space_group": "P4/mmm", "property": "relaxed structure and formation energy", "method": {"name": "r²SCAN", "program": "dft", "known_error": "On alloys and other crystals with few anions or none in our tests, it missed measured formation enthalpies by 0.05 eV per atom and volumes by 1.5% on average. Its competing phases and elements may have used any of our builds. Put on one zero, their energies agreed within 0.13 meV per atom in nine of ten, but about one magnetic run in fifty ended in another state."}, "notes": ["A learned potential took the relaxation's first steps, and DFT finished it. No distortion of lower symmetry was looked for, except any that an order of spins or orbitals brings, so the crystal may be unstable against one.", "The hull is built from a list of measured and predicted phases of these elements, in the same method. Most of those were relaxed by a learned potential and then loosely by DFT, which in a few left the potential's cell as it was.", "In our tests the cohesive energies of 22 transition metals missed by 0.4 eV per atom on average, and a compound carries its elements' errors in proportion.", "The states at the Fermi level are averaged over about 0.1 eV.", "The formation energy is relative to hcp Sc (ferromagnetic in r²SCAN, unlike the real metal; the moments lower that metal by about 40 meV per Sc atom), hcp Mg and fcc Al.", "Our list of phases has no other structure of this formula, so none was compared."], "values": {"formation_energy_eV_per_atom": -0.36, "energy_above_hull_meV_per_atom": 38, "cohesive_energy_eV_per_atom": 3.59, "band_gap_eV": 0.0, "states_at_fermi_level_per_eV_per_atom": 0.3, "unenhanced_sommerfeld_coefficient_mJ_per_K2_per_mol_of_atoms": 0.7, "density_g_per_cm3": 2.75, "volume_Å3_per_atom": 18.61, "magnetic_order": "none", "dimensions_of_bonding": 3, "is_polar": false, "nearest_neighbours_Å": {"Mg–Al": 2.97, "Sc–Al": 2.97}, "neighbours": {"Sc": "8 Al at 2.97 Å and 4 Mg at 2.99 Å [cuboctahedron]", "Mg": "8 Al at 2.97 Å and 4 Sc at 2.99 Å [cuboctahedron]", "Al": "4 Sc at 2.97 Å, 4 Mg at 2.97 Å and 4 Al at 2.99 Å [cuboctahedron]"}, "lowest_mixture_of_other_formulas": [{"formula": "ScAl2", "space_group": "Fd-3m", "share_of_atoms": 0.75, "formation_energy_eV_per_atom": -0.53, "structure_is_from": "the Materials Project"}, {"formula": "Mg", "share_of_atoms": 0.25}], "energy_above_that_mixture_meV_per_atom": 38}, "structure": {"cell": {"a": 4.224, "c": 4.172}, "sites": [["Sc", "1a", 0, 0, 0], ["Mg", "1c", 0.5, 0.5, 0], ["Al", "2e", 0, 0.5, 0.5]], "relaxed_in": "r²SCAN", "before_relaxation": {"source": "a calculated one from the Alexandria database", "space_group": "P4/mmm", "cell": {"a": 4.238, "c": 4.187}, "sites": [["Sc", "1a", 0, 0, 0], ["Mg", "1c", 0.5, 0.5, 0], ["Al", "2e", 0, 0.5, 0.5]]}}, "notes_on_the_results": {"notes": ["The relaxed crystal is itself among the listed phases, one from Alexandria.", "No lower state came from starting with parallel or opposed spins."]}, "run_times": {"relaxation_and_ground_state": ["The learned potential PET-MAD, first guess at the structure, which DFT may not use (4 atoms): 11 s on 4 vCPUs (AMD EPYC).", "r²SCAN single point, 9 runs: from 5 s (4 atoms, 432 k-points, spin-polarised, light settings) to 10 s (8 atoms, 216 k-points, spin-polarised, light settings) on 4 vCPUs, summing to 68 s.", "r²SCAN relaxation (4 atoms, 490 k-points, 5 steps): 12 s on 4 vCPUs (AMD EPYC).", "r²SCAN relaxation (4 atoms, 2,662 k-points, 4 steps): 8 s on 16 vCPUs (AMD EPYC).", "r²SCAN single point with band energies (4 atoms, 588 k-points, bands at 270 k-points): 8 s on 4 vCPUs (AMD EPYC).", "Together these used 8.7 vCPU-minutes."]}}